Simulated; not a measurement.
{"formula": "AcBr3", "space_group": "P6_3/m", "property": "dielectric response", "method": {"name": "r²SCAN perturbation theory for the field, and r²SCAN+rVV10 finite displacements for the vibrations, at 0 K", "program": "dft", "known_error": "In our tests against measurements, in r²SCAN, electronic permittivities of main-group and closed-shell compounds were typically 4% too high (65 crystals), and static ones under 20 were 4% off (85, mostly measured at room temperature)."}, "notes": ["The indices and the reflectance, at normal incidence, hold well below the gap and above the vibrations, and the polarisability is by Clausius and Mossotti's relation. A single permittivity is a mean over directions, and the single index and the reflectance follow from the mean electronic permittivity. The principal indices are listed lowest first, and the birefringence is their spread.", "Tensors have x along a and y in the plane of a and b, and a Born tensor is that of the atom at its site's listed position, with a row for each direction of the field.", "The listed frequencies are harmonic, at Γ and transverse, with each degenerate set given once. Stability away from Γ wasn't calculated.", "The values leave out spin–orbit coupling.", "The remaining notes are on the crystal's structure and ground state.", "The gap of a halide in r²SCAN+rVV10 is typically 25 to 35% too narrow, by our tests.", "With spin–orbit coupling a gap in r²SCAN+rVV10 is usually too narrow, so it needn't be nearer the real one than the gap without."], "caution": "The crystal's structure or ground state is in some doubt; see the notes after the results.", "values": {"static_permittivity": 8.12, "electronic_permittivity": 3.76, "ionic_permittivity": 4.35, "refractive_index": 1.94, "principal_refractive_indices": [1.917, 1.917, 1.986], "birefringence": 0.068, "reflectance_below_the_gap": 0.102, "electronic_polarisability_Å3_per_formula_unit": 15.2, "static_permittivity_tensor": [[7.4, 0, 0], [0, 7.4, 0], [0, 0, 9.56]], "electronic_permittivity_tensor": [[3.68, 0, 0], [0, 3.68, 0], [0, 0, 3.94]], "born_charges_e": [{"site": "Ac", "mean": 3.95, "tensor": [[3.71, -0.02, 0], [0.02, 3.71, 0], [0, 0, 4.42]]}, {"site": "Br", "mean": -1.32, "tensor": [[-0.71, 0.01, 0], [0, -1.77, 0], [0, 0, -1.47]]}], "infrared_active_frequencies_cm-1": [105, 110, 121], "permittivity_that_each_adds": [1.87, 1.82, 0.66], "other_optical_frequencies_cm-1": [59, 68, 76, 105, 108, 112, 115, 126, 131, 135, 155], "highest_polar_longitudinal_frequency_cm-1": 164}, "structure": {"cell": {"a": 8.08, "c": 4.707}, "sites": [["Ac", "2c", "1/3", "2/3", 0.25], ["Br", "6h", 0.3826, 0.0857, 0.25]], "relaxed_in": "r²SCAN+rVV10", "starting_structure": "a measured one from the Crystallography Open Database"}, "ground_state": {"method": "r²SCAN+rVV10", "program": "dft", "energy_above_hull_meV_per_atom": 0, "magnetic_order": "none"}, "notes_on_the_results": {"notes": ["Of the 4.35 that the ions add to the mean permittivity, 1.87 comes from the vibration at 105 cm⁻¹ (kinetic energy 51% Ac and 49% Br), 1.82 from that at 110 cm⁻¹ (58% Br and 42% Ac) and 0.66 from that at 121 cm⁻¹ (91% Br). The polar vibrations' mean frequency, weighted by what each adds and taken over inverse squares, is 109 cm⁻¹.", "The lowest optical vibration's kinetic energy is 87% Ac and 13% Br, and the highest one's 100% Br.", "The structure's symmetry forbids piezoelectricity.", "The remaining notes are on the crystal's structure and ground state.", "Only estimates put some other structures of this formula higher, so one may still be lower. They rest partly on a stored DFT result in the DFT code's r²SCAN+D4, shifted by a fit to the scale of the DFT code's r²SCAN+rVV10, and partly on a structure that a learned potential relaxed, and DFT didn't."]}, "run_times": {"this_property": ["r²SCAN+rVV10 finite-difference Γ-point phonons with their ground state (8 atoms, 45 k-points): 1.9 min on 16 vCPUs (AMD EPYC).", "r²SCAN DFPT permittivity and Born charges with their ground state (8 atoms, 45 k-points, 96-point k-mesh for the field's response in a reduced basis, 640-point k-mesh for the sum of the electric susceptibility): 3.0 min on 4 vCPUs (AMD EPYC).", "Together these used 42 vCPU-minutes."]}}